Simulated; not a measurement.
{"formula": "Fe2Co4GaSi", "space_group": "R-3m", "property": "relaxed structure and formation energy", "method": {"name": "r²SCAN", "program": "dft", "known_error": "On magnetic metals in our tests, it missed measured formation enthalpies by 0.08 eV per atom and volumes by 2% on average. Its competing phases and elements may have used one too. Put on one zero, their energies agreed within 0.13 meV per atom in nine of ten, but about one magnetic run in fifty ended in another state."}, "notes": ["A learned potential took the relaxation's first steps, and DFT finished it. No distortion of lower symmetry was looked for, except any that an order of spins or orbitals brings, so the crystal may be unstable against one.", "The hull is built from a list of measured and predicted phases of these elements, in the same method. Most of those were relaxed by a learned potential and then loosely by DFT, which in a few left the potential's cell as it was.", "In our tests the cohesive energies of 22 transition metals missed by 0.4 eV per atom on average, and a compound carries its elements' errors in proportion.", "The states at the Fermi level are averaged over about 0.1 eV.", "A label such as Co1 counts that element's sites, in the structure's order.", "Our list of phases has no other structure of this formula, so none was compared.", "The relaxed crystal is itself among the listed phases, one from the Materials Project.", "r²SCAN puts the magnetic metals Cr, Fe and Co too low in energy beside many of their compounds, so one that has been made can seem unstable, most of all where that element is among its competing phases. In our tests, the formation energies of CoSb, Co₂P, Zr₂Co, HfCo₂, FeGe, FeSi and Cr₃Si lay about 0.1 to 0.2 eV per atom above measured ones, but those of Pt's alloys with Cr or Fe (CrPt₃, FePt, FePt₃ and Fe₃Pt) lay about as far below.", "r²SCAN can give a metal moments that are too large, or that the real one lacks, and can choose the wrong order."], "structure": {"cell": {"a": 3.982, "c": 19.518}, "sites": [["Fe", "6c", 0, 0, 0.2505], ["Co", "6c", 0, 0, 0.1276], ["Co", "6c", 0, 0, 0.3779], ["Ga", "3a", 0, 0, 0], ["Si", "3b", 0, 0, 0.5]], "relaxed_in": "r²SCAN", "before_relaxation": {"source": "a calculated one from the Materials Project", "space_group": "R-3m", "cell": {"a": 4.014, "c": 19.663}, "sites": [["Fe", "6c", 0, 0, 0.251], ["Co", "6c", 0, 0, 0.1285], ["Co", "6c", 0, 0, 0.3788], ["Ga", "3a", 0, 0, 0], ["Si", "3b", 0, 0, 0.5]]}}, "values": {"formation_energy_eV_per_atom": -0.355, "energy_above_hull_meV_per_atom": 0, "cohesive_energy_eV_per_atom": 4.82, "band_gap_eV": 0.0, "states_at_fermi_level_per_eV_per_atom": 0.16, "unenhanced_sommerfeld_coefficient_mJ_per_K2_per_mol_of_atoms": 0.38, "density_g_per_cm3": 8.28, "volume_Å3_per_atom": 11.17, "magnetic_order": "ferromagnetic", "kind_of_order_is_decided_in_this_method": true, "net_moment_μB_per_formula_unit": 11.0, "dimensions_of_bonding": 3, "is_polar": false, "nearest_neighbours_Å": {"Co–Si": 2.38, "Fe–Co": 2.4, "Co–Ga": 2.46}, "neighbours": {"Fe": "8 Co at 2.40 to 2.49 Å, 3 Ga at 2.81 Å and 3 Si at 2.82 Å", "Co1": "4 Fe (1 at 2.40 and 3 at 2.46 Å), 3 Si at 2.42 Å, 1 Ga at 2.49 Å and 6 Co (3 at 2.76 and 3 at 2.81 Å)", "Co2": "1 Si at 2.38 Å, 4 Fe (3 at 2.42 and 1 at 2.49 Å), 3 Ga at 2.46 Å and 6 Co (3 at 2.81 and 3 at 2.88 Å)", "Ga": "8 Co (6 at 2.46 and 2 at 2.49 Å) and 6 Fe at 2.81 Å", "Si": "8 Co (2 at 2.38 and 6 at 2.42 Å) and 6 Fe at 2.82 Å"}, "shortest_distances_of_other_pairs_Å": {"Fe–Fe": 3.97, "Ga–Ga": 3.98, "Si–Si": 3.98, "Ga–Si": 3.98}, "lowest_mixture_of_other_formulas": [{"formula": "Fe4Co8GaSi3", "space_group": "R-3m", "share_of_atoms": 0.5, "formation_energy_eV_per_atom": -0.389, "structure_is_from": "the Materials Project"}, {"formula": "Fe4Co8Ga3Si", "space_group": "R-3m", "share_of_atoms": 0.5, "formation_energy_eV_per_atom": -0.305, "structure_is_from": "the Materials Project"}], "energy_above_that_mixture_meV_per_atom": -8}, "notes_on_the_results": {"notes": ["The formation energy is relative to ferromagnetic bcc Fe, ferromagnetic fcc Co (lower in r²SCAN than its usual form), α-Ga and diamond Si."]}, "run_times": {"relaxation_and_ground_state": ["The learned potential PET-OMat, first guess at the structure, which DFT may not use (8 atoms): 12 s on 4 vCPUs (Intel Xeon).", "r²SCAN single point, 13 runs: from 6 s (8 atoms, 500 k-points, light settings) to 70 s (16 atoms, 250 k-points, spin-polarised, light settings) on 4 vCPUs, summing to 6.2 min.", "r²SCAN single point, 7 runs (spin-polarised): from 5 s (16 atoms, 256 k-points, light settings) to 17 s (8 atoms, 1,323 k-points) on 16 vCPUs, summing to 61 s.", "r²SCAN relaxation, 2 runs (8 atoms, 500 k-points, spin-polarised): 7 s (5 steps) and 11 s (6 steps) on 16 vCPUs (AMD EPYC).", "r²SCAN relaxation, 2 runs (16 atoms, spin-polarised): 4 s (256 k-points, 5 steps) and 5 s (240 k-points, 7 steps) on one H100 GPU.", "r²SCAN single point, 7 runs (spin-polarised, light settings): from 1.9 min (8 atoms, 500 k-points) to 5.5 min (16 atoms, 250 k-points) on 4 vCPUs, summing to 24 min.", "r²SCAN single point, 10 runs (16 atoms, spin-polarised, light settings): from 61 s to 8.4 min (both of those: 256 k-points) on 16 vCPUs, summing to 35 min.", "r²SCAN single point, 2 runs (16 atoms, spin-polarised, light settings): 76 s (256 k-points) and 86 s (250 k-points) on one H100 GPU.", "r²SCAN single point, with its SCF unconverged, 4 runs (16 atoms, spin-polarised, light settings): from 4.3 min (256 k-points) to 16 min (250 k-points) on 4 vCPUs (Intel Xeon 6975P-C), summing to 35 min.", "r²SCAN single point with band energies (8 atoms, 1,323 k-points, bands at 266 k-points, spin-polarised): 14 s on 16 vCPUs (AMD EPYC).", "r²SCAN single point with band energies (8 atoms, 1,323 k-points, bands at 9 k-points, spin-polarised): 22 s on 4 vCPUs (AMD EPYC 9R14).", "Together these used 14 vCPU-hours and 2.8 min of an H100."]}}